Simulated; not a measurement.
{"formula": "Ca2Ir5B4", "space_group": "Fmmm", "property": "electric field gradients and quadrupole couplings", "method": {"name": "r²SCAN", "program": "dft", "known_error": "These runs use's own PAW data, which differ from the ground state's."}, "notes": ["The gradients are for atoms at rest. Vzz is the tensor's principal value of largest size. A coupling is the size of eQVzz/h, for the isotope's tabulated quadrupole moment Q (Stone, IAEA, INDC(NDS)-0833, 2021). A site's number counts its element's sites in the structure's order.", "Spin–orbit coupling is left out, which can move the gradients at and beside Ir. In our tests it moved some heavy elements' by next to nothing, and Bi's in Bi₂Se₃ by over half."], "caution": "Some of these results are doubtful; see the notes after them.", "structure": {"cell": {"a": 5.499, "b": 9.816, "c": 11.273}, "sites": [["Ca", "8i", 0, 0, 0.3597], ["Ir", "4a", 0, 0, 0], ["Ir", "8e", 0.25, 0.25, 0], ["Ir", "8f", 0.25, 0.25, 0.25], ["B", "16m", 0, 0.1586, 0.1319]], "relaxed_in": "r²SCAN", "starting_structure": "a calculated one, made by putting other elements into a structure from the Materials Project or the Crystallography Open Database and relaxing it with the learned potential PET-OMat"}, "values": {"sites": {"Ca": {"Vzz_1e21_V_per_m2": 2.69, "asymmetry": 0.99, "isotope": "43Ca", "quadrupole_coupling_size_MHz": 2.65, "highest_NQR_line_MHz": 0.508}, "Ir1": {"Vzz_1e21_V_per_m2": 25.2, "asymmetry": 0.84, "Vzz_axis": "along a", "isotope": "191Ir", "quadrupole_coupling_size_MHz": 497, "highest_NQR_line_MHz": 276}, "Ir2": {"Vzz_1e21_V_per_m2": 15.3, "asymmetry": 0.28, "Vzz_axis": "at 85° to its shortest bond (to B)", "isotope": "191Ir", "quadrupole_coupling_size_MHz": 302, "highest_NQR_line_MHz": 153}, "Ir3": {"Vzz_1e21_V_per_m2": 29.0, "asymmetry": 0.22, "Vzz_axis": "along b", "isotope": "191Ir", "quadrupole_coupling_size_MHz": 573, "highest_NQR_line_MHz": 289}, "B": {"Vzz_1e21_V_per_m2": 0.89, "asymmetry": 0.72, "isotope": "11B", "quadrupole_coupling_size_MHz": 0.878, "highest_NQR_line_MHz": 0.475}}}, "ground_state": {"method": "r²SCAN", "program": "dft", "energy_above_hull_meV_per_atom": 10, "magnetic_order": "none"}, "notes_on_the_results": {"notes": ["By Löwdin's projections in the DFT code, Ir1's d orbitals hold 7.88 electrons, and dxy + dx²−y² − (dxz + dyz)/2 − dz² is −0.35, with z along the axis of Vzz; Ir2's d orbitals hold 7.92 electrons, and dxy + dx²−y² − (dxz + dyz)/2 − dz² is −0.39, with z along the axis of Vzz; Ir3's d orbitals hold 7.85 electrons, and dxy + dx²−y² − (dxz + dyz)/2 − dz² is −0.37, with z along the axis of Vzz. These counts move charge from anions to cations, so they compare only between sites with like neighbours, and to about 0.03 electron. A positive imbalance makes Vzz more positive, but uneven p orbitals, which aren't counted, often outweigh it.", "The gradient at Ir1, Ir2 and Ir3 is less sure than the known error says.", "At Ca and B, a coarser mesh of k-points may change the gradient by up to a quarter, or by 0.04 × 10²¹ V/m² where it is small.", "Where the asymmetry is near 1, Vzz's sign and axis say little."]}, "run_times": {"this_property": ["r²SCAN single point with electric field gradients (11 atoms, 1,372 k-points): 45 s on 4 vCPUs (Intel Xeon).", "r²SCAN single point with electric field gradients on a coarser k-mesh as a check (11 atoms, 9×9×9 k-mesh): 34 s on 4 vCPUs (Intel Xeon).", "r²SCAN single point (11 atoms, 9×9×9 k-mesh): 12 s on 16 vCPUs (AMD EPYC).", "Together these used 8.5 vCPU-minutes."]}}